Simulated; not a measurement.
{"formula": "CsBiGeS4", "space_group": "P2_1/c", "property": "relaxed structure and ground state", "method": {"name": "PBEsol", "program": "VASP 6.6.1", "in_general": "The crystal is relaxed with density functional theory in VASP, a plane-wave PAW code, using PBEsol, a GGA functional, with spin. DFT starts from a learned potential's guess (PET-MAD or PET-OMat) where that lies near the starting structure, and from the starting structure too where the guess goes far. A few collinear magnetic orders are tried wherever a moment survives, and the relaxation keeps the starting symmetry unless such an order lowers it. All this is at 0 K, for perfectly ordered crystals, without zero-point energy, spin–orbit coupling, a Hubbard U or long-range dispersion forces. VASP gives the energies, forces and stresses, and our own optimiser moves the atoms and the cell, with the stress corrected for the finite cutoff.", "caveats": ["Spin–orbit coupling, which is left out, may narrow this gap. In our tests on 266 insulators with bismuth, pooled over methods from PBE and r²SCAN to hybrids and G₀W₀, it took 0.45 eV off the gap in the median, and up to 1.7."]}, "values": {"volume_Å3_per_atom": 28.12, "density_g_per_cm3": 4.58, "formation_energy_eV_per_atom": -0.683, "band_gap_eV": 1.75, "least_direct_gap_eV": 1.86, "magnetic_order": "none"}, "structure": {"cell": {"a": 6.558, "b": 6.797, "c": 19.131, "beta": 112.59}, "sites": [["Cs", "4e", 0.2055, 0.2539, 0.4674], ["Bi", "4e", 0.317, 0.7157, 0.276], ["Ge", "4e", 0.1184, 0.2297, 0.6647], ["S", "4e", 0.1429, 0.166, 0.7822], ["S", "4e", 0.235, 0.7577, 0.409], ["S", "4e", 0.313, 0.511, 0.1424], ["S", "4e", 0.2967, 0.0032, 0.1519]], "relaxed_in": "PBEsol", "starting_structure": "a measured one from the Crystallography Open Database", "before_relaxation": {"space_group": "P2_1/c", "cell": {"a": 6.547, "b": 6.928, "c": 18.888, "beta": 110.17}, "sites": [["Cs", "4e", 0.2272, 0.2452, 0.4649], ["Bi", "4e", 0.3212, 0.6867, 0.2776], ["Ge", "4e", 0.1243, 0.2187, 0.6595], ["S", "4e", 0.1519, 0.1623, 0.779], ["S", "4e", 0.2212, 0.7455, 0.409], ["S", "4e", 0.2991, 0.5276, 0.1351], ["S", "4e", 0.3047, 0.0183, 0.148]]}}, "measured": ["Measured at 153 K: a = 6.547 Å, b = 6.928 Å, c = 18.888 Å and β = 110.17° (Yao et al., Inorganic Chemistry, 2002; COD 4319065). The relaxed volume is 2.1% smaller. In the measured cell, the relaxed fractional coordinates put every atom within 0.21 Å of its measured place."], "notes_on_the_results": {"notes": ["Relaxed CsBiGeS₄: space group P2_1/c, 28 atoms in the primitive cell, 28.12 Å³ per atom, 4.58 g/cm³", "Neighbours: Cs has 8 S at 3.45 to 3.73 Å [1 more S at 4.38 Å]. Bi has 7 S at 2.78 to 3.07 Å. Ge has 4 S at 2.20 to 2.23 Å [GeS₄ tetrahedron, angles 102 to 117°]. S1 has 1 Ge at 2.23 Å, 2 Bi at 2.85 and 2.90 Å and 1 Cs at 3.45 Å. S2 has 1 Ge at 2.20 Å, 1 Bi at 2.81 Å (Ge–S–Bi 87°) and 3 Cs (1 at 3.52, 1 at 3.58 and 1 at 3.63 Å). S3 and S4 have 1 Ge at 2.21 to 2.22 Å, 2 Bi at 2.78 to 3.07 Å and 2 Cs at 3.62 to 3.73 Å. The shortest Bi–Ge distance is 3.45 Å.", "Formation energy: −0.683 eV per atom, from bcc Cs (space group Im-3m), rhombohedral Bi (space group R-3m), Ge (space group Fd-3m) and orthorhombic S₈ (space group Fddd).", "Magnetism: no moments survive from a start with parallel spins.", "Band gap (PBEsol): 1.75 eV, indirect, from a point near k = (0.21, 0.17, 0.25) to the zone-boundary point k = (0.5, 0, −1). The least direct gap is 1.86 eV, at the zone-boundary point k = (0.5, 0, −1). Spin–orbit coupling, which is left out, may narrow this gap. In our tests on 266 insulators with bismuth, pooled over methods from PBE and r²SCAN to hybrids and G₀W₀, it took 0.45 eV off the gap in the median, and up to 1.7. Here k is in the reciprocal axes of the conventional cell."]}, "run_times": {"this_calculation": ["VASP, PBEsol single point, 2 runs (28 atoms): 1.8 min (9 k-points, spin-polarised, light settings) and 3.9 min (32 k-points) on 32 vCPUs (AMD EPYC).", "The learned potential PET-OMat, finite-difference Hessian to precondition DFT's relaxation (28 atoms): 10 s on 4 vCPUs (Intel Xeon).", "VASP, PBEsol relaxation (28 atoms, 9 k-points, 5 steps): 4.3 min on 32 vCPUs (AMD EPYC).", "VASP, PBEsol single point with band energies (28 atoms, 12 k-points, bands at 84 k-points): 9.6 min on 32 vCPUs (AMD EPYC).", "Together these used 10 vCPU-hours."]}}